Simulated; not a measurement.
{"material": "amorphous SiO₂/largely crystalline HfO₂ with an oxide layer of 75% Mo and 25% Pa", "family": "dipole layers between amorphous silica and largely crystalline hafnia", "design": {"dopant": "Pa", "codopant": "Mo", "share": 75}, "added_cations_1e14_per_cm2": {"Mo": 5.44, "Pa": 1.81}, "method": "Learned potentials made this structure. NEP89 quenched the two films, and PET-MAD relaxed them, and then, with every mass set to 25 u, melted the middle of the stack at 5000 K, held it at 3200 K for 4.5 ps, cooled it to 1400 K in 9 ps and then to 100 K, and relaxed it. r²SCAN at 500 eV (PAW, Γ point, dipole correction) then relaxed it for up to 12 steps, towards 0.12 eV/Å. Atoms tagged 0 stayed where the potentials put them, and those tagged 2 moved as one body. The undoped stacks' and crystalline oxides' values were calculated beforehand in the DFT code, with the same PAW files. A threshold shift is the vacuum step of a blank, which is the same stack with a layer of HfO₂, less this stack's.", "check_against_measurements": "This method missed its check: for six elements, differences between mean shifts were 0.32 V off, where 0.25 was allowed and predicting no change gives 0.44. That supports a large change's direction, and not its size. The other quantities are unchecked. No measured shift was compared for Mo. No measured shift was compared for Pa.", "limits": "There is no silicon channel, gate metal or fixed charge, and the layer was put at the interface by hand. The potentials have no explicit long-range electrostatics. PET-MAD's energies favour large dipoles more than r²SCAN's do, so it probably exaggerates differences between layers. The slab's free faces can set its gap. The melt's height is fixed by an assumed volume for each oxide, which the added thickness mostly repeats.", "note": "This is one small glass. Its step scatters from glass to glass by 0.6 to 1.2 V, depending on the layer, so only the mean of many is a prediction. A state's shares are as the DFT code divides it among the atoms, and another division would give other shares.", "zero_of_the_shifts": "The blank only adds HfO₂ to HfO₂, which should shift nothing, yet its vacuum step lies 0.26 ± 0.05 V from that of the stack with no layer, for an unknown cause. So the zero of these shifts is unsure by about that much, and those from the blank were mostly more negative than the measured ones. This layer's mean shift is negative from the blank and positive from the stack with no layer, so the calculation doesn't show which way it moves a threshold.", "threshold_shift_of_all_cells_V": {"mean": -0.238, "standard_error": 0.08, "cells": 124, "mean_from_the_stack_with_no_layer": 0.026}, "r2SCAN": {"vacuum_step_hafnia_less_silica_eV": -1.337, "slab_gap_eV": 2.335, "highest_filled_state_shares": {"Si": 0.0, "O": 0.76, "Hf": 0.01, "Pa": 0.22, "Mo": 0.01}, "lowest_empty_state_shares": {"Si": 0.01, "O": 0.36, "Hf": 0.03, "Pa": 0.03, "Mo": 0.57}, "threshold_shift_V": -0.268, "largest_force_left_eV_per_angstrom": 0.09, "dopants": {"Mo": {"effective_coordination_number": 4.46, "oxygen_bond_angstrom": 1.824, "share_of_its_oxygens_on_Si": 0.11, "share_of_its_oxygens_on_Hf": 0.44}, "Pa": {"effective_coordination_number": 4.53, "oxygen_bond_angstrom": 2.121, "share_of_its_oxygens_on_Si": 0.09, "share_of_its_oxygens_on_Hf": 0.36}}, "Si_O_Si_bridges": 46, "oxygens_on_one_Si": 4, "O_O_bonds": 0}, "structure_from_the_learned_potentials": {"cell_angstrom": [10.5, 10.5, 31.0], "elements": "Si Si O O Si O O Si O Si Si Si O O O O Si Si O O O O Si O O O O O Si O Si O O O O O Si O Si O Si O O O O O O O O O Si O Si Si Si Si O Si O O O O O Si Si O O O O O O Si O Hf O Hf O O O O O O O O O Hf O Hf Hf O O O O O O Hf Hf O Hf Hf O O O O O O Hf Hf O Hf Hf Hf O O Hf O Hf O O Hf O Hf O O Hf Hf O Hf O O O O O O Hf O O O O Hf O Hf O O Pa Mo O O O O Mo O O O O O O O O Mo O Mo O O Pa Mo O O O O Mo O O O O", "tags": "0110000100011010001011010101101001010110101110000001011100011110110101012221211111212112122112121111211222211121222122222222121122211122112211111111111111111111111111111111111", "positions_angstrom": [[4.136, 7.156, 6.524], [7.386, 0.767, 13.538], [7.982, 3.355, 11.654], [8.192, 3.64, 8.842], [0.783, 10.255, 6.175], [3.46, 0.611, 9.208], [5.888, 6.121, 8.742], [6.437, 8.822, 12.264], [10.328, 5.417, 8.12], [1.398, 2.364, 6.669], [1.23, 7.497, 6.095], [3.953, 7.15, 12.169], [2.407, 3.723, 18.477], [1.045, 3.868, 6.245], [3.189, 2.912, 10.527], [9.166, 0.664, 9.041], [3.33, 0.616, 7.6], [4.938, 7.411, 9.139], [5.968, 4.268, 10.471], [4.761, 0.127, 7.061], [6.048, 1.394, 12.829], [5.126, 8.056, 12.884], [5.347, 4.935, 7.72], [3.669, 0.708, 11.753], [4.253, 4.158, 8.629], [7.138, 9.629, 13.505], [7.31, 9.97, 7.276], [1.261, 6.512, 10.119], [8.802, 7.132, 10.909], [4.71, 5.647, 6.404], [7.606, 4.207, 10.325], [0.608, 2.029, 8.05], [0.932, 1.259, 5.54], [1.253, 0.835, 10.346], [3.703, 7.352, 8.082], [4.001, 5.649, 12.768], [5.804, 9.42, 7.345], [5.493, 1.884, 10.222], [0.94, 4.213, 13.574], [8.168, 1.87, 6.895], [0.011, 1.492, 9.479], [9.794, 10.191, 6.772], [8.74, 1.158, 12.731], [5.934, 9.929, 11.197], [2.371, 7.609, 12.246], [0.265, 6.257, 5.651], [1.03, 7.616, 7.724], [5.348, 8.243, 6.277], [2.071, 10.156, 7.194], [5.714, 8.797, 8.848], [7.937, 3.423, 7.268], [10.055, 2.523, 10.623], [8.584, 0.428, 7.519], [2.8, 1.295, 10.506], [4.706, 3.334, 9.984], [1.087, 6.74, 11.718], [6.418, 3.913, 7.091], [10.377, 4.962, 6.558], [2.784, 7.264, 5.667], [4.392, 7.225, 10.618], [10.07, 7.316, 11.949], [8.31, 5.626, 10.628], [7.336, 1.113, 15.118], [0.256, 6.779, 8.889], [5.288, 0.873, 11.491], [7.525, 7.926, 11.482], [2.973, 2.084, 6.971], [9.451, 7.582, 9.469], [0.846, 8.879, 5.324], [1.099, 5.298, 12.411], [8.918, 4.305, 6.313], [9.302, 2.535, 12.055], [3.512, 0.28, 25.612], [10.132, 7.278, 24.148], [5.998, 2.029, 23.848], [8.705, 5.365, 21.458], [5.995, 5.528, 23.855], [2.139, 7.32, 21.775], [5.678, 3.884, 18.439], [2.131, 3.992, 21.494], [4.666, 7.447, 21.987], [0.698, 7.788, 18.06], [0.746, 9.026, 23.856], [10.217, 2.152, 16.012], [0.744, 5.529, 23.861], [3.364, 5.669, 21.521], [3.758, 4.087, 16.134], [2.219, 2.029, 25.24], [3.234, 9.101, 21.545], [8.76, 3.777, 25.617], [8.721, 2.034, 23.652], [9.835, 8.952, 20.086], [6.941, 9.366, 20.636], [3.474, 2.035, 23.656], [6.48, 0.364, 18.186], [10.131, 3.778, 24.145], [3.068, 2.073, 21.555], [6.812, 1.774, 20.749], [4.103, 2.959, 17.758], [5.969, 3.682, 20.538], [5.996, 9.027, 23.853], [7.068, 6.672, 18.738], [6.586, 8.27, 16.346], [3.472, 9.026, 23.659], [3.51, 3.778, 25.614], [8.718, 5.527, 23.66], [2.218, 5.527, 25.245], [0.547, 0.202, 20.322], [8.37, 5.985, 14.32], [5.641, 0.288, 20.059], [2.217, 9.027, 25.243], [8.583, 8.773, 21.583], [8.76, 0.281, 25.607], [8.759, 7.278, 25.618], [7.467, 9.026, 25.241], [7.446, 7.015, 21.419], [10.135, 0.278, 24.14], [6.319, 3.777, 25.666], [3.469, 5.527, 23.658], [7.468, 2.029, 25.237], [3.509, 7.277, 25.613], [4.884, 0.279, 24.142], [6.321, 0.28, 25.666], [1.069, 3.776, 25.672], [0.788, 7.361, 20.194], [7.466, 5.527, 25.243], [1.382, 2.13, 20.255], [8.621, 2.159, 21.568], [1.072, 0.279, 25.666], [1.069, 7.28, 25.676], [6.318, 7.279, 25.669], [9.633, 0.281, 21.996], [4.58, 0.34, 21.921], [2.015, 0.326, 21.846], [4.881, 3.778, 24.141], [8.721, 9.024, 23.658], [4.569, 7.07, 18.114], [5.037, 5.564, 20.382], [0.747, 2.03, 23.853], [4.881, 7.276, 24.142], [7.364, 3.862, 22.032], [5.844, 7.446, 20.174], [9.28, 1.382, 19.728], [9.93, 7.208, 21.988], [9.342, 1.656, 17.554], [1.152, 4.058, 19.725], [10.326, 3.149, 13.14], [10.376, 3.503, 18.666], [4.163, 6.393, 15.174], [2.184, 5.806, 19.782], [9.603, 6.13, 15.456], [2.441, 3.624, 13.83], [7.906, 3.417, 17.293], [10.113, 7.781, 15.48], [4.477, 1.366, 16.648], [8.992, 5.754, 17.115], [9.915, 3.668, 21.928], [10.308, 5.512, 20.114], [7.752, 4.509, 19.754], [4.989, 7.38, 16.474], [6.246, 5.6, 16.53], [3.977, 4.574, 14.392], [4.294, 2.048, 19.804], [4.198, 8.988, 16.19], [5.909, 10.415, 16.258], [7.311, 5.048, 17.826], [9.141, 9.941, 16.825], [0.681, 0.204, 18.208], [5.346, 3.704, 14.035], [4.548, 3.663, 22.026], [0.325, 9.242, 17.051], [0.494, 4.986, 14.95], [4.523, 9.068, 19.907], [1.454, 9.568, 15.849], [1.856, 9.138, 20.054]]}, "structure_after_r2SCAN": {"cell_angstrom": [10.5, 10.5, 31.0], "elements": "Si Si O O Si O O Si O Si Si Si O O O O Si Si O O O O Si O O O O O Si O Si O O O O O Si O Si O Si O O O O O O O O O Si O Si Si Si Si O Si O O O O O Si Si O O O O O O Si O Hf O Hf O O O O O O O O O Hf O Hf Hf O O O O O O Hf Hf O Hf Hf O O O O O O Hf Hf O Hf Hf Hf O O Hf O Hf O O Hf O Hf O O Hf Hf O Hf O O O O O O Hf O O O O Hf O Hf O O Pa Mo O O O O Mo O O O O O O O O Mo O Mo O O Pa Mo O O O O Mo O O O O", "tags": "0110000100011010001011010101101001010110101110000001011100011110110101012221211111212112122112121111211222211121222122222222121122211122112211111111111111111111111111111111111", "positions_angstrom": [[4.136, 7.156, 6.524], [7.432, 0.796, 13.468], [8.017, 3.358, 11.643], [8.192, 3.64, 8.842], [0.783, 10.255, 6.175], [3.46, 0.611, 9.208], [5.888, 6.121, 8.742], [6.452, 8.805, 12.284], [10.328, 5.417, 8.12], [1.398, 2.364, 6.669], [1.23, 7.497, 6.095], [3.988, 7.096, 12.174], [2.607, 3.478, 18.401], [1.045, 3.868, 6.245], [3.212, 2.9, 10.538], [9.166, 0.664, 9.041], [3.33, 0.616, 7.6], [4.938, 7.411, 9.139], [5.971, 4.245, 10.472], [4.761, 0.127, 7.061], [6.118, 1.414, 12.737], [5.162, 8.006, 12.891], [5.347, 4.935, 7.72], [3.707, 0.692, 11.737], [4.253, 4.158, 8.629], [7.105, 9.655, 13.539], [7.31, 9.97, 7.276], [1.299, 6.519, 10.084], [8.835, 7.109, 10.947], [4.71, 5.647, 6.404], [7.607, 4.206, 10.321], [0.608, 2.029, 8.05], [0.932, 1.259, 5.54], [1.259, 0.826, 10.351], [3.703, 7.352, 8.082], [4.049, 5.594, 12.749], [5.804, 9.42, 7.345], [5.508, 1.859, 10.163], [0.98, 4.185, 13.507], [8.168, 1.87, 6.895], [0.023, 1.484, 9.472], [9.794, 10.191, 6.772], [8.781, 1.116, 12.628], [5.954, 9.895, 11.199], [2.4, 7.536, 12.265], [0.265, 6.257, 5.651], [1.03, 7.616, 7.724], [5.348, 8.243, 6.277], [2.071, 10.156, 7.194], [5.714, 8.797, 8.848], [7.937, 3.423, 7.268], [10.091, 2.552, 10.587], [8.584, 0.428, 7.519], [2.81, 1.286, 10.513], [4.716, 3.317, 9.97], [1.141, 6.666, 11.686], [6.418, 3.913, 7.091], [10.377, 4.962, 6.558], [2.784, 7.264, 5.667], [4.409, 7.22, 10.622], [10.118, 7.206, 11.977], [8.281, 5.637, 10.625], [7.448, 1.15, 15.037], [0.256, 6.779, 8.889], [5.319, 0.856, 11.445], [7.601, 7.946, 11.556], [2.973, 2.084, 6.971], [9.473, 7.584, 9.509], [0.846, 8.879, 5.324], [1.184, 5.173, 12.265], [8.918, 4.305, 6.313], [9.337, 2.528, 12.016], [3.58, 0.047, 25.553], [10.2, 7.044, 24.09], [6.066, 1.795, 23.789], [8.826, 5.139, 21.391], [6.064, 5.294, 23.797], [2.218, 7.091, 21.684], [5.828, 3.656, 18.363], [2.228, 3.769, 21.414], [4.744, 7.207, 21.927], [0.64, 7.634, 17.943], [0.815, 8.793, 23.797], [10.579, 1.983, 16.049], [0.813, 5.295, 23.803], [3.457, 5.444, 21.452], [3.925, 3.88, 16.07], [2.287, 1.796, 25.181], [3.304, 8.873, 21.474], [8.829, 3.544, 25.558], [8.79, 1.8, 23.594], [9.918, 8.735, 20.035], [7.017, 9.133, 20.64], [3.543, 1.802, 23.597], [6.66, 0.044, 18.197], [10.2, 3.545, 24.086], [3.175, 1.835, 21.476], [6.907, 1.542, 20.708], [4.297, 2.692, 17.642], [6.077, 3.454, 20.486], [6.065, 8.794, 23.794], [7.218, 6.488, 18.696], [6.804, 7.996, 16.301], [3.541, 8.793, 23.601], [3.578, 3.544, 25.556], [8.787, 5.294, 23.601], [2.286, 5.293, 25.186], [0.627, -0.004, 20.25], [8.266, 5.904, 14.238], [5.736, 0.054, 20.021], [2.286, 8.793, 25.185], [8.677, 8.549, 21.535], [8.829, 0.047, 25.548], [8.827, 7.044, 25.56], [7.535, 8.793, 25.182], [7.55, 6.778, 21.362], [10.203, 0.045, 24.081], [6.388, 3.543, 25.607], [3.538, 5.294, 23.6], [7.537, 1.796, 25.178], [3.578, 7.044, 25.554], [4.953, 0.045, 24.083], [6.39, 0.046, 25.607], [1.138, 3.543, 25.613], [0.86, 7.148, 20.114], [7.535, 5.293, 25.184], [1.536, 1.906, 20.148], [8.717, 1.933, 21.509], [1.14, 0.046, 25.608], [1.137, 7.047, 25.617], [6.387, 7.045, 25.61], [9.724, 0.05, 21.934], [4.657, 0.122, 21.864], [2.097, 0.098, 21.773], [4.949, 3.544, 24.082], [8.789, 8.791, 23.599], [4.688, 6.941, 18.06], [5.132, 5.336, 20.312], [0.815, 1.796, 23.794], [4.95, 7.042, 24.084], [7.457, 3.654, 21.956], [5.955, 7.222, 20.142], [9.434, 1.244, 19.693], [10.024, 6.985, 21.923], [9.523, 1.576, 17.495], [1.334, 3.849, 19.612], [10.344, 3.117, 13.129], [10.554, 3.34, 18.537], [4.225, 6.263, 15.168], [2.304, 5.593, 19.678], [9.534, 6.109, 15.328], [2.462, 3.584, 13.818], [8.121, 3.321, 17.167], [9.954, 7.8, 15.38], [4.889, 1.147, 16.565], [9.033, 5.662, 16.984], [9.997, 3.441, 21.9], [10.439, 5.283, 20.068], [7.859, 4.288, 19.676], [5.139, 7.221, 16.429], [6.318, 5.414, 16.496], [4.044, 4.475, 14.351], [4.421, 1.8, 19.71], [4.515, 8.895, 16.123], [6.346, 10.184, 16.222], [7.395, 4.861, 17.788], [9.099, 9.932, 16.7], [0.669, -0.021, 18.129], [5.402, 3.636, 13.901], [4.638, 3.426, 21.955], [0.267, 9.065, 16.924], [0.5, 5.074, 14.794], [4.616, 8.841, 19.871], [1.479, 9.355, 15.8], [1.94, 8.918, 19.959]]}, "run_times": ["melt and quench of 2 cells with the learned potential PET-MAD, 64 runs (175 atoms): 2,319 to 5,600 s each on 4 vCPUs (AMD EPYC, Intel Xeon).", "r²SCAN relaxation, 127 runs (175 atoms): 278 to 2,631 s each on 16 vCPUs (AMD EPYC, Intel Xeon).", "HSE06 single point, 4 runs (175 atoms): 526 to 1,227 s each on 16 vCPUs (AMD EPYC, Intel Xeon)."]}